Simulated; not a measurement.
{"material": "amorphous Al₅₈Si₃₀Ba₆Y₆ oxide", "family": "amorphous high-κ oxides", "design": {"base": "Al", "second": "Si", "second_percent": 30, "third": "Y", "third_percent": 6, "fourth": "Ba", "fourth_percent": 6, "nitrogen": 0}, "nominal_atomic_percent": {"Al": 22.14, "Ba": 2.29, "O": 61.83, "Si": 11.45, "Y": 2.29}, "method": "One cell of this glass, which learned potentials quenched from the melt and DFT then relaxed. One cell's values scatter about the glass's. Springs kept the hot anions from pairing. So fast a quench leaves more disorder than a real glass has, and the composition may really crystallise or unmix. VASP then calculated the cells in r²SCAN+rVV10 at one k-point, without spin. A cell counts as relaxed if no force is over 0.15 eV/Å. A learned potential proposes how the ions follow a strain or a field, and directions in which it slides are pinned. That can leave one cell's modulus a fifth too high. The moduli are Voigt's averages, an upper bound. Neighbours are counted within 1.32 times the cation's usual distance to its three nearest anions, and their means are over the cations. The mean bond length averages each kind of bond's median. The formation energy is from the elements' crystals and molecules, whose runs had their own cutoff and k-meshes, with no correction. The electrons' responses are plain r²SCAN's. The spectrum is of independent electrons on a finer mesh, with the empty bands raised by HSE06's shift. Tauc's line is fitted where α is 30,000 to 200,000 per cm, and no gap is given where it ends well below the cells' lowest transitions. The index is at 633 nm, from ε∞ in a finite field, with that spectrum's dispersion.", "check_against_measurements": {"summary": "Against measurements on dense films and bulk glasses of oxides and oxynitrides, this method's mean error, and its root-mean-square error in a change, were: density 1% low and 5% (45 cases); Young's modulus 18% low and 21% (29 cases); index 1% high and 3% (34 cases); dielectric constant κ 3% low and 37% (76 cases); Tauc gap 13% low and 23% (31 cases, and 1 with no value). Over amorphous materials of all sorts, they were 1% high and 2% for 50 bond lengths, and 1% high and 13% for 53 coordination numbers. No formation energy or thermal conductivity was compared.", "properties": {"density": {"bar": "met", "least_change_taken_as_resolved": "12%"}, "Young's modulus": {"bar": "missed, with an error in a change of 21% (23% among films), against a bar of 11% and 64% for predicting no change", "least_change_taken_as_resolved": "26%"}, "refractive index": {"bar": "missed, with an error in a change of 4.1% among films, against a bar of 3.5% and 19% for predicting no change", "least_change_taken_as_resolved": "7%"}, "dielectric constant κ": {"bar": "missed, with an error in a change of 37% (45% among films), against a bar of 15% and 90% for predicting no change", "least_change_taken_as_resolved": "57%"}, "Tauc gap": {"bar": "missed, with an error in a change of 23%, against a bar of 9% and 39% for predicting no change", "least_change_taken_as_resolved": "26%"}, "mean bond length": {"bar": "missed, with an error in a change of 2.7% among films, against a bar of 2% and 22% for predicting no change", "least_change_taken_as_resolved": "4%"}, "mean coordination number": {"bar": "missed, with an error in a change of 13% (15% among films), against a bar of 10% and 69% for predicting no change", "least_change_taken_as_resolved": "17%"}}}, "atoms_in_the_cell": {"Al": 22, "Ba": 2, "O": 62, "Si": 12, "Y": 2}, "density_g_per_cm3": 3.101, "youngs_modulus_gpa": 102.958, "mean_coordination": 4.579, "mean_bond_length_angstrom": 1.892, "formation_energy_ev_per_atom": -3.164, "bulk_modulus_gpa": 68.828, "shear_modulus_gpa": 41.16, "failures": [], "structure_from_the_learned_potential": {"cubic_cell_side_angstrom": 10.876, "positions_angstrom": {"Al": [[2.154, 2.361, 10.303], [10.162, 2.256, 3.365], [7.02, 1.142, 9.929], [3.282, 5.81, 3.891], [1.653, 0.083, 0.876], [5.063, 3.65, 9.498], [9.883, 1.926, 0.168], [2.861, 4.808, 0.77], [9.734, 10.202, 10.311], [4.783, 3.636, 2.842], [6.085, 10.207, 7.956], [1.515, 6.16, 9.226], [10.775, 4.703, 0.218], [9.495, 5.387, 8.173], [7.805, 4.128, 10.346], [0.668, 5.699, 3.286], [3.553, 10.577, 6.555], [7.358, 2.184, 4.179], [2.201, 6.225, 6.512], [2.388, 8.14, 10.865], [0.898, 8.841, 7.902], [6.518, 5.004, 4.08]], "Ba": [[6.164, 6.245, 7.53], [9.025, 7.476, 1.605]], "O": [[5.956, 8.797, 2.89], [9.314, 1.819, 1.85], [1.328, 7.918, 9.322], [2.054, 10.305, 7.53], [5.764, 7.363, 0.72], [8.916, 0.911, 9.923], [2.36, 5.289, 2.465], [6.512, 3.419, 3.177], [3.781, 7.058, 6.522], [3.551, 2.478, 3.04], [4.81, 9.422, 7.088], [7.999, 4.91, 8.857], [6.484, 2.241, 5.633], [1.408, 3.841, 0.205], [2.021, 0.389, 2.561], [4.699, 4.855, 1.457], [1.65, 1.926, 8.702], [5.53, 10.847, 9.592], [0.306, 10.473, 9.241], [7.639, 0.68, 3.356], [7.045, 0.829, 0.794], [10.043, 5.578, 4.415], [8.966, 3.159, 4.362], [8.944, 6.973, 7.554], [0.912, 2.812, 3.142], [1.956, 1.182, 4.969], [10.704, 5.579, 9.522], [3.516, 9.619, 5.074], [1.279, 9.274, 0.901], [3.699, 7.489, 4.069], [1.884, 5.531, 4.908], [3.576, 9.095, 9.952], [7.586, 5.027, 5.448], [4.383, 1.168, 6.852], [7.311, 5.242, 0.738], [2.462, 6.286, 10.743], [6.876, 6.45, 3.23], [3.079, 0.672, 10.788], [0.553, 7.499, 3.394], [3.639, 3.356, 10.457], [0.662, 1.4, 0.284], [5.345, 3.397, 7.797], [6.785, 1.038, 7.936], [0.107, 0.891, 6.812], [5.943, 7.917, 5.317], [7.367, 9.043, 7.962], [5.354, 5.357, 9.897], [8.344, 8.362, 4.161], [4.956, 10.047, 1.06], [2.212, 5.297, 7.95], [0.701, 9.705, 5.009], [10.591, 5.461, 1.739], [1.037, 7.525, 6.708], [10.054, 9.178, 7.327], [9.183, 10.213, 1.21], [4.734, 4.853, 4.176], [10.234, 0.842, 4.295], [9.825, 4.428, 6.754], [9.157, 8.645, 9.783], [3.441, 8.09, 1.616], [6.578, 2.864, 10.12], [9.452, 3.567, 10.74]], "Si": [[5.0, 8.525, 1.608], [8.183, 0.517, 1.85], [5.739, 2.021, 7.026], [0.496, 0.402, 5.303], [6.826, 7.918, 3.945], [0.994, 0.607, 8.134], [4.262, 10.402, 10.527], [8.861, 8.481, 8.179], [5.792, 5.75, 0.534], [9.155, 4.558, 5.311], [4.308, 8.206, 5.493], [2.152, 1.786, 3.439]], "Y": [[10.24, 7.913, 5.269], [2.1, 8.989, 3.299]]}}, "structure_relaxed_by_dft": {"cubic_cell_side_angstrom": 10.834, "positions_angstrom": {"Al": [[2.137, 2.349, 10.26], [10.13, 2.251, 3.34], [6.993, 1.131, 9.868], [3.286, 5.801, 3.891], [1.638, 0.079, 0.88], [5.045, 3.644, 9.478], [9.836, 1.915, 0.155], [2.858, 4.778, 0.775], [9.676, 10.152, 10.253], [4.777, 3.621, 2.844], [6.019, 10.186, 7.882], [1.517, 6.148, 9.186], [10.732, 4.681, 0.21], [9.455, 5.372, 8.14], [7.778, 4.115, 10.313], [0.677, 5.646, 3.28], [3.48, 10.599, 6.455], [7.33, 2.161, 4.155], [2.204, 6.191, 6.505], [2.396, 8.094, 10.831], [0.876, 8.821, 7.898], [6.517, 4.988, 4.071]], "Ba": [[6.104, 6.242, 7.514], [9.012, 7.438, 1.61]], "O": [[5.975, 8.804, 2.875], [9.259, 1.822, 1.837], [1.309, 7.899, 9.319], [2.018, 10.288, 7.474], [5.778, 7.36, 0.721], [8.878, 0.904, 9.861], [2.369, 5.25, 2.47], [6.511, 3.41, 3.155], [3.76, 7.059, 6.5], [3.572, 2.444, 3.082], [4.74, 9.405, 6.999], [7.959, 4.923, 8.837], [6.442, 2.257, 5.595], [1.401, 3.816, 0.212], [2.013, 0.394, 2.559], [4.695, 4.843, 1.466], [1.604, 1.945, 8.657], [5.498, 10.808, 9.528], [0.288, 10.419, 9.188], [7.589, 0.648, 3.345], [7.016, 0.777, 0.767], [10.017, 5.522, 4.413], [8.936, 3.111, 4.369], [8.897, 6.942, 7.482], [0.927, 2.81, 3.178], [1.965, 1.144, 4.994], [10.669, 5.561, 9.478], [3.506, 9.63, 4.989], [1.292, 9.227, 0.91], [3.709, 7.475, 4.058], [1.883, 5.514, 4.9], [3.589, 9.029, 9.898], [7.568, 5.0, 5.45], [4.363, 1.177, 6.844], [7.301, 5.224, 0.753], [2.462, 6.252, 10.706], [6.862, 6.442, 3.228], [3.047, 0.662, 10.719], [0.541, 7.446, 3.37], [3.635, 3.323, 10.443], [0.65, 1.386, 0.282], [5.324, 3.413, 7.774], [6.76, 1.05, 7.888], [0.046, 0.894, 6.769], [5.937, 7.916, 5.308], [7.3, 9.017, 7.891], [5.33, 5.35, 9.871], [8.342, 8.351, 4.157], [4.914, 10.036, 1.063], [2.255, 5.265, 7.945], [0.704, 9.634, 5.007], [10.552, 5.408, 1.745], [1.016, 7.464, 6.74], [9.997, 9.153, 7.28], [9.175, 10.176, 1.195], [4.736, 4.839, 4.178], [10.221, 0.805, 4.218], [9.799, 4.363, 6.76], [9.085, 8.6, 9.722], [3.447, 8.043, 1.609], [6.554, 2.851, 10.087], [9.419, 3.55, 10.679]], "Si": [[4.998, 8.513, 1.611], [8.148, 0.5, 1.843], [5.715, 2.043, 6.995], [0.476, 0.369, 5.281], [6.821, 7.915, 3.943], [0.952, 0.625, 8.087], [4.239, 10.359, 10.471], [8.795, 8.451, 8.112], [5.783, 5.743, 0.549], [9.131, 4.508, 5.314], [4.3, 8.233, 5.494], [2.161, 1.768, 3.46]], "Y": [[10.207, 7.844, 5.256], [2.084, 8.939, 3.271]]}}, "run_times": ["melt and quench on the learned potential PET-MAD-S 1.6 (with VASP's single points, to correct its pressure), 6 runs (99 to 102 atoms): 4,195 to 5,971 s each on 4 vCPUs (AMD EPYC).", "r²SCAN+rVV10 relaxation in VASP, 6 runs (99 to 102 atoms): 371 to 1,051 s each on 16 vCPUs (AMD EPYC, Intel Xeon).", "r²SCAN response to a field in VASP, 4 runs (99 to 102 atoms): 888 to 1,588 s each on 16 vCPUs (AMD EPYC, Intel Xeon).", "r²SCAN+rVV10 force constants in VASP, 4 runs (99 to 102 atoms): 439 to 695 s each on 16 vCPUs (AMD EPYC, Intel Xeon).", "r²SCAN+rVV10 elastic constants in VASP, 6 runs (99 to 102 atoms): 582 to 1,337 s each on 16 vCPUs (AMD EPYC, Intel Xeon).", "HSE06 levels in VASP, 4 runs (99 to 102 atoms): 131 to 229 s each on 16 vCPUs (AMD EPYC, Intel Xeon).", "r²SCAN optical spectrum in VASP, 4 runs (99 to 102 atoms): 424 to 743 s each on 16 vCPUs (AMD EPYC, Intel Xeon)."]}